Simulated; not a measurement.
{"property": "formation energy and charge levels of a defect in a 2D semiconductor or insulator", "host": "monolayer MoSe₂ (2H)", "formula": "MoSe2", "defect": "Ir on a site of Mo", "symbol": "Ir_Mo", "series": ["Atoms on a site of Mo, in monolayer MoSe₂, with what is put in changing", "Monolayers with Ir on the site of a cation, with the host changing"], "method": "Plane-wave PAW DFT in our DFT code, on a free-standing monolayer that repeats only in its plane, with no symmetry and no vibrations. r²SCAN+rVV10 made 93 rough relaxations in a cell of 48 sites at one k-point, from different sites, remade bonds, random moves and net spins, and from the lowest neutral shapes among 120 relaxations in the learned potential PET-MAD and in another. r²SCAN+rVV10 relaxed the lowest few at each charge in the main cell of 108 sites at Γ, and HSE06, which has no dispersion here, relaxed the lowest few of those, and each charge's shape at the next. r²SCAN+rVV10 also tried HSE06's lowest. rev-vdW-DF2 relaxed only r²SCAN+rVV10's lowest, or failing that HSE06's. Each of these three functionals has its own lattice, which is held. Forces were brought under 0.025 eV/Å. The charges from −2 to +2 were tried. The screened hybrid is a single point on HSE06's structure. It is r²SCAN with a share of exact exchange that follows the sheet's calculated screening, from 6% at short range to 100% at long range. Spin–orbit coupling is only in the values that name it, which are single points with any moment along the normal. Each listed charge's lowest state in the main cell was tested by our DFT code's search for lower electronic states. A charged cell is corrected to a lone defect by our own form of the dielectric-slab correction (after Komsa and others, Phys. Rev. X 4, 031044), with r²SCAN+rVV10's static polarisabilities and the far atoms' potentials.", "lab_check_and_known_error": "This kind missed its lab check for levels, sites and ionisation energies, and passed it for the type of doping. The levels were measured by tunnelling in Mo and W dichalcogenides on substrates, while these sheets are free, and are themselves uncertain by 0.1 to 0.35 eV. With spin–orbit shifts added, HSE06's one-electron levels missed 21 measured depths by 0.30 eV on average (14% of the gap, against a mark of 10%), mostly by being shallower, and ordered 87% of clearly different pairs rightly. Its charge transition levels missed 12 by 0.29 eV (15%), the screened hybrid's by 0.27 (14%), and both ordered only 55% rightly. HSE06 had the measured type of doping in 24 of 26 cases, and the site, shape or spin in 10 of 14, some of them measured on thicker crystals, and two hosts' ionisation energies missed by 3% on average. Before doubtful measurements were set aside those were 25 of 29, 10 of 15 and, for three hosts, 6%. No formation energy was checked against a measurement. In r²SCAN+rVV10, and mostly in Mo and W dichalcogenides, a cell about twice as large moved formation energies and levels by 0.02 eV on average (under 1% of the mean energy or gap), though a shallow carrier's can move by 0.2. In that functional VASP repeated 49 formation energies to 0.02 eV on average (0.7% of their mean size), and 99 levels to under 0.01 eV (0.3% of the gap). In 59 cases from across this kind, a search with three times the starts found an HSE06 state that was over 0.1 eV lower (4% of a typical gap) at 10 of 195 charges, by up to 0.85 eV, though at none in a Mo or W dichalcogenide.", "definitions": "A defect counts as named while its guests stay near their sites and no other atom leaves its own by most of a bond. Other defects of the same atoms, such as swaps, weren't searched in full. Charge transition levels are thermodynamic, between the lowest shapes and spins found at each charge, and include the weakly screened energy of charging a sheet in vacuum. Of the band gaps, only the screened hybrid's and G₀W₀'s have that energy too, so a level just beyond another method's edge (a negative depth) can be inside a free sheet's gap. The screened hybrid's depths can be a few tenths of an eV too large, as its gap is mostly wider than G₀W₀'s and lacks spin–orbit coupling. A substrate or a dielectric would narrow the gap, and make donors and acceptors shallower. A carrier spreads over the cell if its mean weight on the outer half of the atoms is over 60% of that on all. A charge that is only such a carrier isn't counted, and a method that doesn't hold a charge has no value for its levels. A defect that is positive at mid-gap acts as a donor, and one that is negative as an acceptor, while a neutral one may still be a deep trap. There two charges are given where a level lies within 0.1 eV, and a neutral defect's spread carrier counts as given up. The screening length is 2π times the in-plane polarisability. One-electron levels are Kohn–Sham eigenvalues above that method's valence band, aligned by the far atoms with no charge correction. They're among the ten bands on either side of the last filled one, less those that spread over the cell. Without spin or spin–orbit coupling each holds two electrons. HSE06's solid reservoirs have r²SCAN+rVV10's cells, which are scaled to its own minimum unless they hold layers, chains or molecules. In a limit that is rich in one of the host's elements, the monolayer sets the other's, and no further compound is considered. A method in which the monolayer is unstable against its elements has no such limits. Heights count from the bent sheet, and nearest atoms are in Å from the defect's middle, with z along the normal. Moments are Hirshfeld's. A small v is a vacancy.", "notes": ["HSE06 suits metals poorly, so its formation energies that rest on metallic Ir are less sure, though the levels don't rest on that. In HSE06, r²SCAN+rVV10 and rev-vdW-DF2 that metal has a cohesion of about 6.4, 7.6 and 7.7 eV an atom.", "Ir_Mo(-1) has opposed moments in HSE06, which favours them, so it may be a broken-symmetry stand-in for the true spin state. Its largest moment is 0.6 μB there, and 0.0 in r²SCAN+rVV10.", "Ir_Mo(-2) has opposed moments in HSE06, which favours them, so it may be a broken-symmetry stand-in for the true spin state. Its largest moment is 0.6 μB there, and 0.3 in r²SCAN+rVV10.", "In the screened hybrid the charge +2 is stable over less than 0.15 eV, which is within the method's error."], "host_values": {"lattice_constants_Å": {"HSE06": [3.281], "r²SCAN+rVV10": [3.304], "rev-vdW-DF2": [3.304]}, "bonds_in_HSE06_Å": {"Mo–Se": [2.51]}, "band_gap_eV": {"HSE06": 1.98, "screened hybrid": 2.44, "r²SCAN+rVV10": 1.57, "rev-vdW-DF2": 1.49, "r²SCAN+rVV10 with spin–orbit coupling": 1.46, "G₀W₀ from r²SCAN, on HSE06's structure": 2.18}, "valence_band_from_the_vacuum_eV": {"HSE06": -5.72, "screened hybrid": -5.99, "r²SCAN+rVV10": -5.58, "rev-vdW-DF2": -5.53, "r²SCAN+rVV10 with spin–orbit coupling": -5.48}, "static_screening_length_in_r²SCAN+rVV10_Å": 49.5, "carriers_trapped_by_the_perfect_sheet": {"about": "In the same cells and methods, the sheet with no defect was searched for a pair of holes or of electrons that traps itself, from joined atoms and broken bonds, and in HSE06 for a single carrier, from a few distortions. A positive depth means that they are lower trapped than in the band, and a negative one that the state is metastable. No barrier to trapping was calculated, and none of this was checked against a measurement.", "states": [{"carriers": "an electron", "structure_in_HSE06": "No bond is made or broken. The largest moment is 0.53 μB, on Mo.", "transition": "(0/-1)", "below_the_conduction_band_eV": {"HSE06": -0.29, "screened hybrid": -0.07}}]}, "formation_energy_eV_per_formula_unit": {"HSE06": -2.31, "r²SCAN+rVV10": -2.05, "rev-vdW-DF2": -1.85}}, "formation_energy_when_neutral_eV": {"from fcc Ir and bcc Mo": {"HSE06": 3.23, "r²SCAN+rVV10": 3.41, "rev-vdW-DF2": 3.31}, "on the two limits": "They are lower bounds, since a guest's own compounds with the host's elements may form first, which can raise them by several eV.", "Mo-rich, with Ir from fcc Ir": {"HSE06": 3.23, "r²SCAN+rVV10": 3.41, "rev-vdW-DF2": 3.31}, "Se-rich, with Ir from fcc Ir": {"HSE06": 0.92, "r²SCAN+rVV10": 1.37, "rev-vdW-DF2": 1.46}}, "charge_with_the_Fermi_level_at_mid_gap": {"HSE06": "0", "screened hybrid": "0", "r²SCAN+rVV10": "0", "rev-vdW-DF2": "0"}, "charges_stable_within_the_gap": {"HSE06": [1, 0, -1], "screened hybrid": [2, 1, 0, -1]}, "charge_transition_levels": [{"transition": "(+2/+1)", "from_the_vacuum_eV": {"HSE06": -5.91, "screened hybrid": -5.87, "r²SCAN+rVV10": -5.9, "rev-vdW-DF2": -5.98, "r²SCAN+rVV10 with spin–orbit coupling": -5.9}, "above_the_valence_band_eV": {"HSE06": -0.19, "screened hybrid": 0.11, "r²SCAN+rVV10": -0.32, "rev-vdW-DF2": -0.44, "r²SCAN+rVV10 with spin–orbit coupling": -0.42}, "below_the_conduction_band_eV": {"HSE06": 2.17, "screened hybrid": 2.32, "r²SCAN+rVV10": 1.89, "rev-vdW-DF2": 1.94, "r²SCAN+rVV10 with spin–orbit coupling": 1.88}}, {"transition": "(+1/0)", "from_the_vacuum_eV": {"HSE06": -4.94, "screened hybrid": -4.94, "r²SCAN+rVV10": -4.99, "rev-vdW-DF2": -4.96, "r²SCAN+rVV10 with spin–orbit coupling": -5.0}, "above_the_valence_band_eV": {"HSE06": 0.78, "screened hybrid": 1.05, "r²SCAN+rVV10": 0.59, "rev-vdW-DF2": 0.57, "r²SCAN+rVV10 with spin–orbit coupling": 0.48}, "below_the_conduction_band_eV": {"HSE06": 1.19, "screened hybrid": 1.39, "r²SCAN+rVV10": 0.98, "rev-vdW-DF2": 0.92, "r²SCAN+rVV10 with spin–orbit coupling": 0.99}}, {"transition": "(0/-1)", "from_the_vacuum_eV": {"HSE06": -4.13, "screened hybrid": -4.09, "r²SCAN+rVV10": -4.13, "rev-vdW-DF2": -4.19, "r²SCAN+rVV10 with spin–orbit coupling": -4.14}, "above_the_valence_band_eV": {"HSE06": 1.59, "screened hybrid": 1.9, "r²SCAN+rVV10": 1.45, "rev-vdW-DF2": 1.35, "r²SCAN+rVV10 with spin–orbit coupling": 1.34}, "below_the_conduction_band_eV": {"HSE06": 0.38, "screened hybrid": 0.54, "r²SCAN+rVV10": 0.12, "rev-vdW-DF2": 0.15, "r²SCAN+rVV10 with spin–orbit coupling": 0.12}}, {"transition": "(-1/-2)", "from_the_vacuum_eV": {"HSE06": -3.27, "screened hybrid": -3.37, "r²SCAN+rVV10": -3.44, "rev-vdW-DF2": -3.41, "r²SCAN+rVV10 with spin–orbit coupling": -3.44}, "above_the_valence_band_eV": {"HSE06": 2.46, "screened hybrid": 2.62, "r²SCAN+rVV10": 2.14, "rev-vdW-DF2": 2.13, "r²SCAN+rVV10 with spin–orbit coupling": 2.05}, "below_the_conduction_band_eV": {"HSE06": -0.48, "screened hybrid": -0.18, "r²SCAN+rVV10": -0.57, "rev-vdW-DF2": -0.63, "r²SCAN+rVV10 with spin–orbit coupling": -0.58}, "notes_on_the_results": {"caution": ["In HSE06 and the screened hybrid the perfect sheet's own level for trapped electrons is deeper than this one or within 0.2 eV of it, so in this step the defect holds them little better, if at all."]}}], "agreement_of_the_methods": "HSE06, r²SCAN+rVV10 and rev-vdW-DF2 agree on the sign of the formation energy from the elements, and span 0.18 eV, or 5% of the largest. HSE06, screened hybrid, r²SCAN+rVV10 and rev-vdW-DF2 agree on its charge at mid-gap. From the vacuum, the 4 functionals' (+2/+1) levels span 0.11 eV, or 6% of HSE06's gap. From the vacuum, the 4 functionals' (+1/0) levels span 0.05 eV, or 3% of HSE06's gap. From the vacuum, the 4 functionals' (0/-1) levels span 0.10 eV, or 5% of HSE06's gap. From the vacuum, the 4 functionals' (-1/-2) levels span 0.17 eV, or 9% of HSE06's gap.", "states": [{"charge": 2, "method": "HSE06", "net_spin_μB": 1, "structure": "One Ir lies 0.22 Å sideways from a site of Mo, with 6 Se at 2.45 (×2) and 2.52 (×4) Å and 4 Mo at 3.12 (×2) and 3.28 (×2) Å.", "largest_moments_μB": ["Mo 0.44", "Mo 0.44", "Ir 0.10", "Mo 0.05"], "Bader_charges_e": ["Ir -0.04"], "one_electron_levels_in_the_gap_eV": {"HSE06": ["0.01: up, filled, 65% on Mo, 30% on Se, 6% on Ir", "1.25: up, empty, 55% on Mo, 30% on Se, 15% on Ir", "1.42: up, empty, 50% on Mo, 37% on Se, 13% on Ir", "1.81: up, empty, 63% on Se, 27% on Ir, 11% on Mo", "1.84: up, empty, 77% on Mo, 20% on Se", "1.17: down, empty, 60% on Mo, 31% on Se, 9% on Ir", "1.26: down, empty, 57% on Mo, 28% on Se, 15% on Ir", "1.53: down, empty, 44% on Mo, 40% on Se, 17% on Ir", "1.85: down, empty, 63% on Se, 26% on Ir, 11% on Mo"], "r²SCAN+rVV10 with spin–orbit coupling": ["0.03: filled", "0.67 (×2): empty", "0.69: empty", "0.91: empty", "0.98: empty", "1.22 (×2): empty", "1.32: empty"]}, "charge_correction_eV": 2.87, "nearest_atoms": ["Ir 0.00 0.00 0.00", "Se -0.23 1.94 1.58", "Se -0.23 1.94 -1.58", "Se -1.80 -0.77 1.58", "Se -1.80 -0.77 -1.58", "Se 1.54 -0.89 1.68", "Se 1.54 -0.89 -1.68", "Mo 1.49 -2.74 0.00", "Mo 3.12 0.08 0.00", "Mo 1.45 2.94 0.00", "Mo -1.82 -2.73 0.00", "Mo -1.91 3.00 0.00", "Mo -3.55 0.15 0.00"]}, {"charge": 1, "method": "HSE06", "net_spin_μB": 0, "structure": "One Ir lies 0.33 Å sideways from a site of Mo, with 6 Se at 2.43 (×2) and 2.52 (×4) Å and 4 Mo at 3.04 (×2) and 3.27 (×2) Å.", "Bader_charges_e": ["Ir -0.03"], "one_electron_levels_in_the_gap_eV": {"HSE06": ["0.33: filled, 65% on Mo, 29% on Se, 6% on Ir", "1.40: empty, 56% on Mo, 29% on Se, 15% on Ir", "1.77: empty, 51% on Mo, 37% on Se, 12% on Ir", "1.93: empty, 64% on Se, 24% on Ir, 12% on Mo"], "r²SCAN+rVV10 with spin–orbit coupling": ["0.34 (×2): filled", "0.84 (×2): empty", "1.21 (×2): empty", "1.31 (×2): empty"]}, "charge_correction_eV": 0.73, "nearest_atoms": ["Ir 0.00 0.00 0.00", "Se 1.87 -0.66 1.55", "Se 1.87 -0.66 -1.55", "Se 0.36 1.95 1.55", "Se 0.36 1.95 -1.55", "Se -1.50 -0.87 1.70", "Se -1.50 -0.87 -1.70", "Mo -3.04 0.11 0.00", "Mo -1.42 -2.69 0.00", "Mo 1.92 -2.65 0.00", "Mo -1.34 2.98 0.00", "Mo 3.67 0.27 0.00", "Mo 2.07 3.04 0.00"], "next_states_found": [{"higher_by_eV": {"HSE06": 0.14}, "net_spin_μB": 2, "structure": "One Ir lies 0.20 Å sideways from a site of Mo, with 6 Se at 2.47 (×4) and 2.52 (×2) Å and 6 Mo at 3.13 (×2), 3.38 (×2) and 3.52 (×2) Å."}, {"higher_by_eV": {"HSE06": 0.15}, "net_spin_μB": 0, "structure": "One Ir lies 0.21 Å sideways from a site of Mo, with 6 Se at 2.47 (×4) and 2.52 (×2) Å and 6 Mo at 3.12 (×2), 3.38 (×2) and 3.52 (×2) Å. Its moments are opposed (a broken-symmetry state), so this isn't a true gap between multiplets."}]}, {"charge": 0, "method": "HSE06", "net_spin_μB": 1, "structure": "One Ir lies 0.34 Å sideways from a site of Mo, with 6 Se at 2.44 (×2), 2.49 (×2) and 2.52 (×2) Å and 4 Mo at 3.01, 3.12, 3.21 and 3.48 Å.", "largest_moments_μB": ["Mo 0.66", "Mo -0.27", "Mo 0.24", "Ir 0.15", "Mo 0.10"], "Bader_charges_e": ["Ir +0.02"], "one_electron_levels_in_the_gap_eV": {"HSE06": ["0.46: up, filled, 62% on Mo, 31% on Se, 7% on Ir", "0.68: up, filled, 57% on Mo, 30% on Se, 13% on Ir", "1.83: up, empty, 57% on Mo, 33% on Se, 10% on Ir", "0.47: down, filled, 63% on Mo, 30% on Se, 7% on Ir", "1.71: down, empty, 59% on Mo, 28% on Se, 13% on Ir", "1.93: down, empty, 53% on Mo, 36% on Se, 11% on Ir"], "r²SCAN+rVV10 with spin–orbit coupling": ["0.49 (×2): filled", "0.70: filled", "1.15: empty", "1.30: empty", "1.41: empty"]}, "nearest_atoms": ["Ir 0.00 0.00 0.00", "Se 0.25 2.00 1.52", "Se 0.25 2.00 -1.52", "Se 1.84 -0.62 -1.56", "Se 1.84 -0.62 1.56", "Se -1.55 -0.78 1.70", "Se -1.55 -0.79 -1.70", "Mo -1.46 -2.63 0.00", "Mo -3.11 0.19 0.00", "Mo 1.88 -2.60 0.00", "Mo -1.43 3.17 0.00", "Mo 1.98 3.12 0.00", "Mo 3.63 0.33 0.00"], "next_states_found": [{"higher_by_eV": {"HSE06": 0.3}, "net_spin_μB": 1, "structure": "One Ir lies 0.11 Å along the normal and 0.42 Å sideways from a site of Mo, with 6 Se at 2.40 (×2), 2.48, 2.52 (×2) and 2.95 Å and 4 Mo at 2.95, 3.05, 3.13 and 3.41 Å."}, {"higher_by_eV": {"HSE06": 0.33}, "net_spin_μB": 3, "structure": "One Ir lies on a site of Mo, with 6 Se at 2.49 Å and 6 Mo at 3.35 Å."}]}, {"charge": -1, "method": "HSE06", "net_spin_μB": 0, "structure": "One Ir lies 0.33 Å sideways from a site of Mo, with 6 Se at 2.46 (×4) and 2.53 (×2) Å and 4 Mo at 3.03 (×2) and 3.48 (×2) Å.", "largest_moments_μB": ["Mo 0.60", "Mo -0.60", "Mo -0.57", "Mo 0.56", "Mo 0.06", "Mo -0.06"], "Bader_charges_e": ["Ir +0.04"], "one_electron_levels_in_the_gap_eV": {"HSE06": ["0.65: up, filled, 60% on Mo, 29% on Se, 11% on Ir", "0.72: up, filled, 53% on Mo, 35% on Se, 12% on Ir", "0.64: down, filled, 60% on Mo, 29% on Se, 11% on Ir", "0.72: down, filled, 53% on Mo, 35% on Se, 12% on Ir"], "r²SCAN+rVV10 with spin–orbit coupling": ["0.73 (×2): filled", "0.80 (×2): filled"]}, "charge_correction_eV": 0.71, "nearest_atoms": ["Ir 0.00 0.00 0.00", "Se 0.00 2.04 1.49", "Se 0.00 2.04 -1.49", "Se 1.74 -0.60 1.63", "Se 1.74 -0.60 -1.63", "Se -1.74 -0.60 1.63", "Se -1.74 -0.60 -1.63", "Mo -1.69 -2.51 0.00", "Mo 1.69 -2.51 0.00", "Mo -1.70 3.25 0.00", "Mo 1.70 3.25 0.00", "Mo 3.47 0.33 0.00", "Mo -3.47 0.33 0.00", "Se 0.00 -3.43 1.64", "Se 0.00 -3.43 -1.64"], "next_states_found": [{"higher_by_eV": {"HSE06": 0.16}, "net_spin_μB": 0, "structure": "One Ir lies 0.27 Å along the normal and 0.59 Å sideways from a site of Mo, with 5 Se at 2.40 (×2), 2.44, 2.47 and 2.51 Å and 3 Mo at 2.84, 2.96 and 3.08 Å. From it, that site's other neighbours are 1 Se at 3.49 Å."}, {"higher_by_eV": {"HSE06": 0.26}, "net_spin_μB": 0, "structure": "One Ir lies 0.28 Å along the normal and 0.61 Å sideways from a site of Mo, with 5 Se at 2.41 (×2), 2.45 (×2) and 2.52 Å and 4 Mo at 2.85 (×2) and 3.44 (×2) Å. From it, that site's other neighbours are 1 Se at 3.54 Å. Its moments are opposed (a broken-symmetry state), so this isn't a true gap between multiplets."}]}, {"charge": -2, "method": "HSE06", "net_spin_μB": 1, "structure": "One Ir lies 0.28 Å along the normal and 0.65 Å sideways from a site of Mo, with 5 Se at 2.42 (×2), 2.44 (×2) and 2.51 Å and 3 Mo at 2.80, 2.86 and 3.32 Å. From it, that site's other neighbours are 1 Se at 3.56 Å.", "largest_moments_μB": ["Mo 0.58", "Mo -0.57", "Mo 0.56", "Ir 0.15", "Mo 0.11", "Mo 0.08", "Mo -0.06"], "Bader_charges_e": ["Ir +0.02"], "one_electron_levels_in_the_gap_eV": {"HSE06": ["0.08: up, filled, 62% on Mo, 29% on Se, 8% on Ir", "0.62: up, filled, 58% on Se, 36% on Mo, 6% on Ir", "0.72: up, filled, 53% on Se, 40% on Mo, 7% on Ir", "0.90: up, filled, 56% on Mo, 31% on Se, 13% on Ir", "0.12: down, filled, 60% on Mo, 31% on Se, 10% on Ir", "0.67: down, filled, 62% on Se, 29% on Mo, 9% on Ir", "0.78: down, filled, 51% on Mo, 45% on Se", "1.84: down, empty, 61% on Mo, 29% on Se, 10% on Ir"], "r²SCAN+rVV10 with spin–orbit coupling": ["0.09: filled", "0.12: filled", "0.56: filled", "0.60: filled", "0.68: filled", "0.80: filled", "0.91: filled", "1.28: empty"]}, "charge_correction_eV": 2.92, "nearest_atoms": ["Ir 0.00 0.00 0.32", "Se -2.07 -1.04 1.29", "Se -0.69 1.56 -1.43", "Se 1.26 -1.33 1.88", "Se -0.68 1.81 1.78", "Se 1.08 -1.20 -1.50", "Mo 2.78 -0.31 0.14", "Mo 1.00 2.68 0.12", "Se -2.47 -1.27 -1.92", "Mo 1.11 -3.12 0.06", "Mo -2.32 -3.09 -0.15", "Mo -3.99 -0.24 -0.15", "Mo -2.35 2.74 0.05", "Se 2.69 1.67 1.73", "Se 2.64 1.63 -1.51"], "next_states_found": [{"higher_by_eV": {"HSE06": 0.2}, "net_spin_μB": 1, "structure": "One Ir lies 0.29 Å along the normal and 0.64 Å sideways from a site of Mo, with 5 Se at 2.41, 2.43 (×3) and 2.52 Å and 3 Mo at 2.82, 2.85 and 3.40 Å. From it, that site's other neighbours are 1 Se at 3.60 Å. The sheet bends by 0.1 Å across the cell. Its moments are opposed (a broken-symmetry state), so this isn't a true gap between multiplets."}, {"higher_by_eV": {"HSE06": 0.24}, "net_spin_μB": 3, "structure": "One Ir lies 0.29 Å along the normal and 0.62 Å sideways from a site of Mo, with 5 Se at 2.40, 2.42 (×2), 2.44 and 2.50 Å and 3 Mo at 2.82, 2.89 and 3.33 Å. From it, that site's other neighbours are 1 Se at 3.59 Å. The sheet bends by 0.1 Å across the cell."}]}], "lowest_neutral_shapes_of_the_search": [{"method": "r²SCAN+rVV10, roughly, in the small cell", "above_the_lowest_eV": 0.0, "net_spin_μB": 1, "structure": "One Ir lies 0.32 Å sideways from a site of Mo, with 6 Se at 2.44 (×2), 2.50 (×2) and 2.53 (×2) Å and 4 Mo at 3.03, 3.14, 3.25 and 3.49 Å."}, {"method": "r²SCAN+rVV10, roughly, in the small cell", "above_the_lowest_eV": 0.28, "net_spin_μB": 1, "structure": "One Ir lies 0.10 Å along the normal and 0.41 Å sideways from a site of Mo, with 6 Se at 2.42 (×2), 2.48, 2.54 (×2) and 2.94 Å and 4 Mo at 2.97, 3.08, 3.15 and 3.46 Å."}, {"method": "r²SCAN+rVV10, roughly, in the small cell", "above_the_lowest_eV": 0.28, "net_spin_μB": 3, "structure": "One Ir lies on a site of Mo, with 6 Se at 2.50 Å and 6 Mo at 3.37 (×4) and 3.38 (×2) Å."}, {"method": "r²SCAN+rVV10, roughly, in the small cell", "above_the_lowest_eV": 0.31, "net_spin_μB": 1, "structure": "One Ir lies 0.28 Å along the normal and 0.49 Å sideways from a site of Mo, with 5 Se at 2.40, 2.44 (×2), 2.50 and 2.52 Å and 3 Mo at 2.92, 3.01 and 3.16 Å. From it, that site's other neighbours are 1 Se at 3.46 Å."}], "run_times": ["r²SCAN+rVV10 single point in our DFT code (48 atoms): 16 s on 4 vCPUs (AMD EPYC).", "r²SCAN+rVV10 rough relaxations of the search, up to eight in turn, in our DFT code, 24 runs (48 atoms): 155 to 3,145 s each on 4 vCPUs (AMD EPYC, Intel Xeon).", "relaxations with a learned potential, and not DFT (48 atoms): 10 s on one shared H100.", "relaxations with the learned potential PET-MAD, and not DFT (48 atoms): 247 s on 16 vCPUs (AMD EPYC).", "r²SCAN+rVV10 single point in our DFT code, 7 runs (108 atoms): 47 to 372 s each on 16 vCPUs (AMD EPYC, Intel Xeon).", "r²SCAN+rVV10 relaxation in our DFT code, 15 runs (108 atoms): 105 to 1,325 s each on 16 vCPUs (AMD EPYC, Intel Xeon).", "HSE06 single point in our DFT code (108 atoms): 18 s on one H200.", "HSE06 relaxation in our DFT code, 22 runs (108 atoms): 15 to 43 s each on one H100.", "HSE06 search for a lower electronic state in our DFT code, 6 runs (108 atoms): 43 to 170 s each on one H100.", "r²SCAN+rVV10 search for a lower electronic state in our DFT code, 7 runs (108 atoms): 471 to 1,425 s each on 16 vCPUs (Intel Xeon).", "screened hybrid single point in our DFT code (108 atoms): 43 s on one H200.", "screened hybrid single point with a search for a lower electronic state in our DFT code, 5 runs (108 atoms): 75 to 237 s each on one H100.", "rev-vdW-DF2 single point in our DFT code (108 atoms): 30 s on 16 vCPUs (AMD EPYC).", "rev-vdW-DF2 relaxation with a search for a lower electronic state in our DFT code, 5 runs (108 atoms): 125 to 527 s each on 16 vCPUs (AMD EPYC, AMD EPYC 9755, Intel Xeon).", "r²SCAN+rVV10 spin–orbit single point in our DFT code (108 atoms): 20 s on one H200.", "r²SCAN+rVV10 spin–orbit single point with a search for a lower electronic state in our DFT code, 5 runs (108 atoms): 30 to 70 s each on one H100."]}